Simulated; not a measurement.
{"subject": "4H-SiC with Sn on 1.56% of the Si sites (7.6×10²⁰ cm⁻³)", "series": ["Dopants on 1.56% of the Si sites of 4H-SiC (7.6×10²⁰ cm⁻³)", "Sn on Si in 4H-SiC"], "host": {"name": "4H-SiC", "space_group": "P6_3mc", "conventional_vectors_ang": {"a": [1.539, -2.665, 0.0], "b": [-3.078, 0.0, 0.0], "c": [0.0, 0.0, -10.077]}, "about": "Its lattice was relaxed beforehand in our DFT code, with r²SCAN.", "conduction_edge_at": "M", "valence_edge_at": "Γ"}, "cell": {"about": "One neutral dopant in a periodic cell with the undoped lattice, so the dopants form an ordered array, all of them substitutional, with no pairs, clusters or compensating defects. It doesn't show whether so much can be dissolved, or how much of it would be active in a real sample. In particular, one neutral dopant can't form a negative DX centre by taking another's electron.", "formula": "Si63C64Sn", "nearest_dopants_apart_ang": 10.1, "vectors_ang": [[0.0, 0.0, 10.077], [12.311, 0.0, 0.0], [-6.156, 10.662, 0.0]]}, "structure": {"method": "r²SCAN in VASP 6.6.1 (our patched build), on a k-mesh of 3×3×3, through Γ, with our own optimiser. PBEsol first relaxed 12 starts with no symmetry in a cell of 72 atoms: the dopant on each of the 2 distinct sites, and on the best one or two, with its neighbours moved out or in, with a bond broken in either of two ways, and shaken. r²SCAN then relaxed the lowest few there, each with the symmetry that it nearly had, and the best once more with no symmetry and a bond stretched. The lowest, and up to three others that might be lower at this concentration, were then relaxed in this cell. A form with less symmetry is taken only if it's lower by about 0.03 eV. In r²SCAN, a dopant whose valence differs from the replaced atom's began with a moment, and unless one is given lost it, or was lower without it. A hybrid's own relaxation, which wasn't run, might trap a carrier that this leaves free.", "site": "Si 2b, beside 4 C (hexagonal)", "point_group": "3m", "keeps_the_site's_symmetry": true, "dopant's_move_ang": 0.01, "bonds_ang": ["C 2.086", "C 2.086", "C 2.086", "C 2.093"], "the_replaced_atom's_bonds_ang": ["C 1.886", "C 1.886", "C 1.886", "C 1.895"], "atoms_near_the_dopant_ang": ["Sn 0.000 0.000 0.000", "C 1.700 0.982 -0.704", "C -1.700 0.982 -0.704", "C 0.000 -1.963 -0.704", "C 0.000 0.000 2.093", "Si 1.550 -2.707 -0.013", "Si 3.119 0.012 -0.013", "Si -1.570 2.696 -0.013", "Si 1.570 2.696 -0.013", "Si -3.120 0.012 -0.013", "Si -1.550 -2.707 -0.013", "Si 1.555 0.898 2.561", "Si -1.555 0.898 2.561", "Si 0.000 -1.796 2.561", "Si 1.570 0.906 -2.556", "Si -1.570 0.906 -2.556", "Si 0.000 -1.813 -2.556", "C 3.076 -1.776 -0.635", "C -3.076 -1.776 -0.635", "C 0.000 3.552 -0.635", "C -1.541 2.663 1.887", "C 1.536 -2.666 1.887", "C 3.076 0.003 1.887", "C 1.541 2.663 1.887", "C -3.076 0.003 1.887", "C -1.536 -2.666 1.887", "C 1.540 -0.889 -3.142", "C 0.000 1.778 -3.142", "C -1.540 -0.889 -3.142"], "other_forms": [{"energy_over_it_eV": 0.04, "site": "Si 2a, beside 4 C (quasi-cubic)", "point_group": "3m", "keeps_the_site's_symmetry": true, "dopant's_move_ang": 0.01, "bonds_ang": ["C 2.084", "C 2.084", "C 2.084", "C 2.087"]}], "notes": ["Another site or form lies close, and the other methods might prefer it."]}, "lattice_strain": {"method": "r²SCAN in VASP 6.6.1 (our patched build): the doped cell's stress, less the undoped cell's and corrected for the plane waves' cutoff and the forces left on its atoms, over the host's stiffness. This is the strain that would free the cell, to first order, averaged over the dopant's orientations. It includes the free carriers' own effect. The bands below are at the undoped lattice, and the gap's further change is the undoped host's under this strain, in r²SCAN.", "known_error": "Against measured lattices, for 17 dopants in Si, Ge, diamond, GaAs, GaSb and two oxides, the median error in the strain over the dopants' density was 0.25 Å³, or 9%, with every sign right, which passed our check. In those oxides, Nb's in SrTiO₃ was 1% too large, and Sn's in In₂O₃ 37% too small. It has no layered host.", "mean_linear_strain_percent": 0.247, "by_axis_percent": {"across c": 0.248, "along c": 0.244}, "linear_strain_over_the_dopants'_density_ang3": 3.26, "gap's_further_change_eV": -0.003}, "bands": {"method": "Each method is a self-consistent run in VASP 6.6.1 (our patched build) on the structure above, with a Gaussian smearing of 0.08 eV and no spin–orbit coupling. Our own script unfolds its orbitals by projecting them on the host's Bloch states. A doped cell's band edge is where most of the weight of the host's edge state has gone, so the dopant's own states may lie in the gap beyond it. Where the dopant splits degenerate states, an edge or valley is the mean of those that fold onto one k-point of the cell. Changes are from the same cell with no dopant, and an edge's own shift is against the mean potential at the cores of the host's atoms beyond the dopant's neighbours. A share on an atom is that of the weight within all the atoms' spheres. Carriers count as free where over half of their orbital (or 35%, if that gives a whole number of them) lies on the host's few states nearest the edge, or nearly all on its nearest dozen, and the edge itself holds some. Two filled orbitals that share one such state evenly count as one. The plane waves reach 430 eV, with the PAW files C_GW, Si_GW and Sn_d. The array folds host states near the conduction edge onto each other, and the dopant's self-consistent potential mixes them. The scattering potential is the root-mean-square matrix element between those that first become nearly level, about 0.00 eV from the edge and 1.18 Å⁻¹ apart, times the cell's volume. Where a second band is nearly level at the same wavevector, the mean includes the element with it too, which may be zero by symmetry. In the Born approximation the rate of scattering between them goes as its square. It isn't a mobility, and says nothing of scattering between other states. It's left out where the dopant mixes them strongly with further levels.", "known_error": "For 11 isovalent dopants in tetrahedral hosts and In₂O₃, HSE06's change of gap, with the lattice free, always had the measured sign, and a median error of 0.02 eV, or 18% (15 to 34% in the meta-GGAs). It missed our check on the differences between one host's dopants. In our tests on F in ZnO and Al in Si, a cutoff of 620 eV with finer grids moved the meta-GGAs' change of gap, Fermi level and mass by at most 1%. For Al in 54 atoms of Si, a finer k-mesh moved HSE06's by 3%, 1% and under 1%. The array's shape matters. For 147 dopants in two shapes of cell, scaled to one concentration, r²SCAN's change of gap differed by a median of 0.012 eV (28% of it), and for one in ten by over 0.04 eV, or more than its own size.", "HSE06, a screened hybrid": {"k_mesh": "2×2×2, shifted off Γ", "spin": "It was run without spin.", "outcome": "It gives no free carriers.", "undoped_gap_eV": 3.136, "gap_change_eV": -0.004, "conduction_edge": {"shift_eV": 0.004, "weight_kept_percent": 96, "on_the_dopant_percent": 1.4}, "valence_edge": {"shift_eV": 0.008, "weight_kept_percent": 96, "on_the_dopant_percent": 1.5}, "gap_between_the_cell's_filled_and_empty_bands_at_the_k_points_run_eV": 3.116, "conduction_band_at_the_level_that_one_electron_for_each_dopant_would_reach": {"slope_over_the_undoped_band's": 1.0, "at_each_pair_of_k_points": [1.01, 1.0], "with_only_the_seven_nearest_put_down_to_the_array": 1.0, "with_the_array's_own_slowing": 1.0, "weight_kept_percent": 98, "on_the_dopant_percent": 1.6, "mostly_in_its_shell": "d", "on_the_replaced_atom_when_undoped_percent": 1.1}, "scattering_potential_for_electrons_eV_ang3": 10.0}, "r²SCAN, a meta-GGA": {"k_mesh": "4×4×4, shifted off Γ", "spin": "It was run without spin.", "outcome": "It gives no free carriers.", "undoped_gap_eV": 2.605, "gap_change_eV": -0.003, "conduction_edge": {"shift_eV": 0.006, "weight_kept_percent": 96, "on_the_dopant_percent": 1.4}, "valence_edge": {"shift_eV": 0.009, "weight_kept_percent": 96, "on_the_dopant_percent": 1.5}, "gap_between_the_cell's_filled_and_empty_bands_at_the_k_points_run_eV": 2.586, "conduction_band_at_the_level_that_one_electron_for_each_dopant_would_reach": {"slope_over_the_undoped_band's": 1.0, "at_each_pair_of_k_points": [1.01, 1.0], "with_only_the_seven_nearest_put_down_to_the_array": 1.0, "with_the_array's_own_slowing": 1.0, "weight_kept_percent": 98, "on_the_dopant_percent": 1.6, "mostly_in_its_shell": "d", "on_the_replaced_atom_when_undoped_percent": 1.2}, "scattering_potential_for_electrons_eV_ang3": 10.0}, "TASK, a meta-GGA made for band gaps": {"k_mesh": "4×4×4, shifted off Γ", "spin": "It was run without spin.", "outcome": "It gives no free carriers.", "undoped_gap_eV": 2.955, "gap_change_eV": -0.003, "conduction_edge": {"shift_eV": 0.007, "weight_kept_percent": 97, "on_the_dopant_percent": 1.6}, "valence_edge": {"shift_eV": 0.01, "weight_kept_percent": 96, "on_the_dopant_percent": 1.5}, "gap_between_the_cell's_filled_and_empty_bands_at_the_k_points_run_eV": 2.936, "conduction_band_at_the_level_that_one_electron_for_each_dopant_would_reach": {"slope_over_the_undoped_band's": 1.0, "at_each_pair_of_k_points": [1.0, 0.99], "with_only_the_seven_nearest_put_down_to_the_array": 0.99, "with_the_array's_own_slowing": 1.0, "weight_kept_percent": 96, "on_the_dopant_percent": 1.6, "mostly_in_its_shell": "d", "on_the_replaced_atom_when_undoped_percent": 1.1}, "scattering_potential_for_electrons_eV_ang3": 10.0}, "LAK, a meta-GGA made for gaps and bonding": {"k_mesh": "4×4×4, shifted off Γ", "spin": "It was run without spin.", "outcome": "It gives no free carriers.", "undoped_gap_eV": 3.008, "gap_change_eV": -0.012, "conduction_edge": {"shift_eV": 0.002, "weight_kept_percent": 97, "on_the_dopant_percent": 1.5}, "valence_edge": {"shift_eV": 0.014, "weight_kept_percent": 96, "on_the_dopant_percent": 1.8}, "gap_between_the_cell's_filled_and_empty_bands_at_the_k_points_run_eV": 2.981, "conduction_band_at_the_level_that_one_electron_for_each_dopant_would_reach": {"slope_over_the_undoped_band's": 1.0, "at_each_pair_of_k_points": [1.01, 1.0], "with_only_the_seven_nearest_put_down_to_the_array": 1.0, "with_the_array's_own_slowing": 1.0, "weight_kept_percent": 98, "on_the_dopant_percent": 1.7, "mostly_in_its_shell": "d", "on_the_replaced_atom_when_undoped_percent": 1.2}, "scattering_potential_for_electrons_eV_ang3": 10.0}, "agreement": "The methods agree on the number of free carriers. At the undoped lattice the gap changes by no more than 0.01 eV in HSE06, r²SCAN and TASK, and narrows in LAK."}, "run_times": ["PBEsol relaxation of a doped cell in VASP, 12 runs (72 atoms): 131 to 378 s each on 8 vCPUs (AMD EPYC, Intel Xeon).", "r²SCAN relaxation of a doped cell in VASP, 2 runs (72 atoms): 578 to 667 s each on 16 vCPUs (AMD EPYC).", "r²SCAN relaxation of a doped cell in VASP, 3 runs (72 to 128 atoms): 1,198 to 1,766 s each on 32 vCPUs (AMD EPYC, Intel Xeon).", "r²SCAN stress of the doped cell in VASP (128 atoms): 906 s on 32 vCPUs (AMD EPYC).", "r²SCAN stress of the undoped cell in VASP (128 atoms): 677 s on 32 vCPUs (AMD EPYC).", "r²SCAN bands of the doped cell in VASP (128 atoms): 923 s on 32 vCPUs (AMD EPYC).", "r²SCAN bands of the undoped cell in VASP (128 atoms): 882 s on 32 vCPUs (AMD EPYC).", "TASK bands of the doped cell in VASP (128 atoms): 895 s on 32 vCPUs (AMD EPYC).", "TASK bands of the undoped cell in VASP (128 atoms): 765 s on 32 vCPUs (AMD EPYC).", "LAK bands of the doped cell in VASP (128 atoms): 1,014 s on 32 vCPUs (AMD EPYC).", "LAK bands of the undoped cell in VASP (128 atoms): 744 s on 32 vCPUs (Intel Xeon).", "HSE06 bands of the doped cell in VASP (128 atoms): 6,434 s on 32 vCPUs (Intel Xeon).", "HSE06 bands of the undoped cell in VASP (128 atoms): 5,577 s on 32 vCPUs (AMD EPYC)."]}